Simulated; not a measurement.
{"property": "segregation of a dopant, solute or vacancy to a planar fault", "host": "Hf", "host_structure": "hcp", "fault": "I2 stacking fault on (0 0 0 1)", "guest": "Pt on a site of Hf", "series": ["Guests on sites of Hf at the I2 stacking fault on (0 0 0 1) in hcp Hf"], "definition": "A segregation energy is that of the cell with the guest at a site, less that with it at the reference, 11.4 Å from the fault's middle. A negative one means that the fault binds the guest.", "method": "r²SCAN, with plane waves and PAW, in a fixed periodic cell of 120 sites, in which the faults lie 25 Å apart and the guest 11.1 Å from its images. The learned potential PET-MAD, which knows no charge, relaxed 12 starts, with the guest or its neighbours pushed off each site. r²SCAN relaxed every atom, from each ideal site, keeping each start's symmetry. The plane waves faded out smoothly about a cutoff of 570 eV, with Gaussian smearing of 0.2 eV, and energies are taken to zero width. It was relaxed on 3×3×1 k-points, and its energy is on 6×6×2. The DFT code's search for lower electronic states ran on each final structure, on the coarser mesh, and included magnetic ones. PBEsol and RPBE repeated the main sites as single points on r²SCAN's structures, at 330 and 330 eV. The structures were scaled by 0.989 for PBEsol and 1.012 for RPBE, which brings the pure host to that functional's own volume. There is no spin–orbit coupling, and no vibration or temperature. Neighbours are listed out to 3.81 Å, or to 1.22 times the nearest one's distance if that is more.", "known_errors": "No segregation energy has been checked directly. The changes that they imply in an intrinsic fault's energy missed their check against four measured alloys of Cu and Ag, with 5 to 10% of solute: all fell, as measured, but the median error was 75% (8 mJ/m²), and the three of Cu fell too far. Wider or longer cells, or denser k-meshes, moved the energies of ten substitutional solutes in nonmagnetic elemental metals by 0.005 eV (5%) on average, and at most by 0.02. Larger cells weren't tried in compounds. A search with three times the starts and no symmetry changed one of 13 cases drawn at random, none of them an interstitial, by over 0.01 eV. That was Ni in TiN, by 0.06, which can leave its site in several directions. A metal's expansion is an estimate, corrected by the finer mesh's stress and a guessed stiffness, and can differ by 0.05 Å from its relaxed structure's.", "doubts": ["Some of these results are doubtful; see the notes after them."], "segregation_energy_on_the_site_nearest_the_fault's_middle_eV": {"r2SCAN": -0.245, "PBEsol": -0.188, "RPBE": -0.223}, "agreement": "The methods agree on the sign. They span 0.057, or 26% of their mean size.", "lowest_site_near_the_fault": {"height_ang": -3.83, "segregation_energy_eV": {"r2SCAN": -0.292, "PBEsol": -0.264, "RPBE": -0.239}}, "sites": [{"height_ang": -1.28, "segregation_energy_eV": {"r2SCAN": -0.245, "PBEsol": -0.188, "RPBE": -0.223}, "r2SCAN": {"without_the_guest": {"stacking": "cubic", "neighbours_ang": "3 Hf at 3.144, 3 Hf at 3.160, 6 Hf at 3.199"}, "neighbours_ang": "2 Hf at 2.935, 1 Hf at 2.950, 2 Hf at 3.190, 4 Hf at 3.200, 1 Hf at 3.265, 2 Hf at 3.272", "move_off_the_site_ang": 0.23, "segregation_on_the_coarser_mesh_eV": -0.191}}, {"height_ang": -3.83, "segregation_energy_eV": {"r2SCAN": -0.292, "PBEsol": -0.264, "RPBE": -0.239}, "r2SCAN": {"without_the_guest": {"stacking": "hexagonal", "neighbours_ang": "3 Hf at 3.137, 3 Hf at 3.144, 6 Hf at 3.199"}, "neighbours_ang": "3 Hf at 2.922, 3 Hf at 3.189, 6 Hf at 3.196", "move_off_the_site_ang": 0.17, "segregation_on_the_coarser_mesh_eV": -0.267}}, {"height_ang": -8.88, "segregation_energy_eV": {"r2SCAN": -0.005}, "r2SCAN": {"without_the_guest": {"stacking": "hexagonal", "neighbours_ang": "3 Hf at 3.123, 3 Hf at 3.130, 6 Hf at 3.199"}, "neighbours_ang": "3 Hf at 3.039, 3 Hf at 3.062, 6 Hf at 3.175", "move_off_the_site_ang": 0.01, "segregation_on_the_coarser_mesh_eV": -0.008}}, {"height_ang": -11.41, "role": "the reference", "stands_at_eV": 0.0, "r2SCAN": {"without_the_guest": {"stacking": "hexagonal", "neighbours_ang": "3 Hf at 3.125, 3 Hf at 3.130, 6 Hf at 3.199"}, "neighbours_ang": "3 Hf at 3.047, 3 Hf at 3.057, 2 Hf at 3.170, 4 Hf at 3.176", "move_off_the_site_ang": 0.01}}], "change_in_the_fault's_energy_for_each_percent_of_those_sites_mJ_per_m2": {"about": "It's an estimate for dilute guests spread at random, with no segregation. One part sums the energies on the 4 atomic planes of Hf nearest the fault, and is uncertain by about 0.4, from the reference alone. The other is from the fault's own stress, as each per cent changes the lattice by −0.158%, taken as alike along all axes.", "r2SCAN": -21.0, "its_parts": {"from_the_sites": -19.4, "from_the_lattice": -1.6}}, "relaxation_volume_at_the_reference_from_the_cell's_pressure_r2SCAN_ang3": -10.6, "clean_fault_r2SCAN": {"energy_mJ_per_m2": 346, "expansion_along_the_normal_ang": 0.1, "volume_for_each_site_ang3": 22.45}, "perfect_crystal_r2SCAN": {"space_group": "P6_3/mmc (194)", "unstrained_cell_to_which_the_indices_refer": {"a_ang": 3.198, "b_ang": 3.198, "c_ang": 5.047, "alpha": 90.0, "beta": 90.0, "gamma": 120.0}, "bulk_modulus_at_fixed_shape_and_sites_GPa": 110}, "structures_r2SCAN": {"about": "The atoms are those nearest the guest, in Å from it, with z along the fault's normal.", "cell_ang": [[9.596, -5.54, 0.0], [0.0, 11.08, 0.0], [-1.599, -0.923, 25.337]], "at_a_height_of_-1.28_ang": ["Pt 0.000 0.000 0.000", "Hf 0.009 -1.825 2.299", "Hf -1.576 0.921 2.299", "Hf 1.596 0.922 2.303", "Hf -1.581 -2.760 -0.246", "Hf -3.181 0.010 -0.246", "Hf 1.596 -2.762 -0.245", "Hf -1.594 2.763 -0.245", "Hf 1.605 2.760 -0.243", "Hf 3.192 0.010 -0.243", "Hf -1.547 -0.893 -2.733", "Hf 1.563 -0.893 -2.733", "Hf 0.008 1.800 -2.733", "Hf -3.239 -1.870 2.360", "Hf 3.256 -1.869 2.360", "Hf 0.009 3.754 2.360", "Hf 0.008 -3.722 -2.790", "Hf -3.219 1.868 -2.790", "Hf 3.235 1.868 -2.790", "Hf -1.586 -0.916 4.827", "Hf 1.601 -0.916 4.829", "Hf 0.008 1.845 4.829", "Hf 0.007 0.004 -5.236", "Hf -1.593 -4.568 2.315", "Hf -4.753 0.904 2.315", "Hf 1.612 -4.569 2.316", "Hf -3.151 3.681 2.316", "Hf -4.778 -2.759 -0.217", "Hf 0.007 5.529 -0.217", "Hf 4.792 -2.759 -0.217"], "at_the_reference": ["Pt 0.000 0.000 0.000", "Hf 1.557 -0.901 2.458", "Hf -0.002 1.799 2.458", "Hf -1.561 -0.901 2.457", "Hf 1.555 -0.902 -2.472", "Hf -0.004 1.797 -2.472", "Hf -1.561 -0.901 -2.472", "Hf 1.638 2.714 -0.012", "Hf 3.169 0.062 -0.012", "Hf 1.527 -2.783 -0.012", "Hf -1.647 2.714 -0.012", "Hf -1.534 -2.782 -0.012", "Hf -3.176 0.062 -0.012", "Hf 3.230 1.865 2.528", "Hf -0.002 -3.733 2.529", "Hf -3.234 1.864 2.529", "Hf 3.229 1.864 -2.544", "Hf -0.002 -3.733 -2.545", "Hf -3.234 1.865 -2.545", "Hf -0.004 -0.002 4.947", "Hf -0.004 -0.002 -4.971", "Hf 3.171 -3.686 2.503", "Hf -1.607 4.590 2.503", "Hf -4.780 -0.907 2.503", "Hf -3.176 -3.686 2.503", "Hf 4.775 -0.908 -2.517", "Hf 1.601 4.589 -2.517", "Hf 3.170 -3.686 -2.518", "Hf -1.607 4.589 -2.518", "Hf -0.004 5.491 -0.012"]}, "notes_on_the_results": {"doubts": ["The lowest form found isn't the same at every site, so a lower one may have been missed at some."]}, "run_times": ["r²SCAN relaxation of the perfect crystal, in the DFT code (2 atoms): 20 s on 8 vCPUs (AMD EPYC).", "r²SCAN relaxation of a fault, with single points of it and of the perfect crystal, in the DFT code (10 atoms): 717 s on 16 vCPUs (Intel Xeon).", "a search of a guest's sites and forms on the learned potential PET-MAD (120 atoms): 41 s on 16 vCPUs (Intel Xeon).", "r²SCAN runs of the wide cell without a guest, in the DFT code, 2 runs (120 atoms): 938 to 1,050 s each on 16 vCPUs (Intel Xeon).", "r²SCAN relaxation and single point of a guest at one site, in the DFT code, 4 runs (120 atoms): 125 to 160 s each on one H100.", "PBEsol search for the perfect crystal's volume, in the DFT code (2 atoms): 12 s on 8 vCPUs (Intel Xeon).", "PBEsol single points on r²SCAN's structures, in the DFT code, 3 runs (120 atoms): 1,362 to 3,638 s each on 16 vCPUs (AMD EPYC, Intel Xeon).", "RPBE search for the perfect crystal's volume, in the DFT code (2 atoms): 15 s on 8 vCPUs (Intel Xeon).", "RPBE single points on r²SCAN's structures, in the DFT code, 3 runs (120 atoms): 34 to 35 s each on one H100."]}